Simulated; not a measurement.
{"formula": "NaZnO", "space_group": "C2/m", "property": "band gap", "method": {"name": "HSE06, without phonons or spin–orbit coupling, but for the values that name the coupling", "program": "dft", "known_error": "In our tests on 31 oxides and halides of Zn, Cd, Ga, In, Ge, Sn or Sb, HSE06's gap was nearly always narrower than the measured one, by 0.55 eV on average."}, "notes": ["Coordinates of k are in the reciprocal axes of the conventional cell."], "values": {"band_gap_eV": 1.59, "gap_type": "direct", "valence_top_at": "zone-boundary point k = (0.5, 0.5, −0.5)", "conduction_bottom_at": "zone-boundary point k = (0.5, 0.5, −0.5)", "least_direct_gap_eV": 1.59, "band_gap_with_spin_orbit_eV": 1.59}, "structure": {"cell": {"a": 11.081, "b": 4.06, "c": 5, "beta": 110.9}, "sites": [["Na", "4i", 0.2327, 0, 0.2009], ["Zn", "4i", 0.494, 0, 0.7299], ["O", "4i", 0.3622, 0, 0.8988]], "relaxed_in": "r²SCAN", "starting_structure": "a calculated one from the Alexandria database"}, "ground_state": {"method": "r²SCAN", "program": "dft", "energy_above_hull_meV_per_atom": 100, "band_gap_eV": 1.13, "magnetic_order": "none"}, "notes_on_the_results": {"notes": ["Spin–orbit coupling doesn't change the gap in r²SCAN on this structure, and so is taken not to change HSE06's."]}, "run_times": {"this_property": ["HSE06 single point with band energies (6 atoms, 147 k-points, bands at 3 k-points): 27 s on 16 vCPUs (Intel Xeon).", "r²SCAN+SOC single point with band energies (6 atoms, 100 k-points, with a search for the band edges over many further k-points): 11 s on 16 vCPUs (Intel Xeon).", "Together these used 10 vCPU-minutes.", "Of these, the runs added for a study of the band edges with spin–orbit coupling (methods run: r²SCAN+SOC) used 2.9 vCPU-minutes.", "A calculation may also rest on runs that weren't added for it."]}}